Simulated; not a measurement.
{"film": "porous organosilicate glass (SiCOH) with two methyl groups to three Si", "guest": "V", "charge": "+1", "method": "Plane-wave PAW DFT in our DFT code, at Γ, in fixed periodic cells with one added atom of the guest. Many starts were proposed by a learned potential, and r²SCAN found every structure here, with a cutoff of 330 eV, coarse grids and a held total spin. Energies are single points at those structures, with a free spin and the program's search for lower electronic states, in r²SCAN, r²SCAN+rVV10 and PBEsol at 570 eV, and in HSE06 and DD-PBE0 at 510 eV. (The cutoffs are smooth, and the program's warnings quote their upper ends, 10% higher.) Another method may prefer another site, spin or path than r²SCAN's. DD-PBE0 is PBE0 with 1/ε∞ of exact exchange, here 0.54. A full shell with a wide gap was tested for a magnetic state only in r²SCAN. There is no spin–orbit coupling, and no thermal or zero-point term. A cell's highest filled and lowest empty Kohn–Sham levels are given where they lie at the guest, shifted for its images, which can put them outside the gap.", "cells": "The film is modelled by 5 periodic cells, with no surface, which were chosen from 12 for a low energy and a wide gap. Each was built from chosen groups, with no dangling bond, by Wooten, Winer and Weaire's bond switching on our own rough springs, at a chosen 1.12 g/cm³ and around a pore about 1 nm wide, so its chemistry is assumed, and a deposited film has more defects. The learned potential PET-MAD-S 1.6 then relaxed each, with or without a brief anneal, and kept whichever of 50 or more local disturbances lowered it, and r²SCAN+rVV10 relaxed it to zero stress. This record uses 3 of them.", "check_against_measurements": "This film and charge haven't been checked. In the method's main check, which it missed, singly charged ions' barriers in SiO₂ and As₂Se₃ were about a quarter too low. Six looser comparisons were from 56% too low to 31% too high, and four disputed or doubtful measurements were missed by factors of 2 to 9.", "known_errors": "Cells' barriers scatter by a median 21% of their mean. A missed chain leaves a barrier too high, and a missed site too low. Searched twice as hard from another seed, 11 barriers under 2.8 eV moved by a mean of 7% (37% at worst). Higher ones are usually too high: 11 moved by a mean of 12% (39% at worst), mostly downwards. The RPA, at r²SCAN's structures, differed from 113 full shells' barriers by a mean of 4%, and VASP's r²SCAN from 14 barriers by 1%. In cells four times as large, 9 barriers at charge +1 moved by a mean of 1.4%, and 3 other saddles weren't found again. Real films have rarer and deeper traps, and other defects, than a few small cells do.", "film_alone": {"atoms_in_a_cell": {"Si": 27, "C": 18, "O": 45, "H": 54}, "density_g_per_cm3": 1.29, "r²SCAN_permittivity_at_Γ_as_a_median_of_three_cells": {"static": 2.59, "optical": 1.85}, "gap_at_Γ_eV": {"r²SCAN": 6.39, "r²SCAN+rVV10": 6.26, "PBEsol": 5.65, "HSE06": 7.02, "DD-PBE0": 10.24}}, "definitions": "A cell's barrier is the highest top on the lowest chain of hops found that takes the guest from its lowest site to a site at least 10 Å away, and counts from the lowest site. The search, in r²SCAN, pulled the guest from the low sites in many directions, ran elastic bands between some of them, converged the saddles that mattered, and relaxed to both sides of each. The other methods were run only at the first site and r²SCAN's one or two highest tops, so they can miss their own highest. It's that atom's own barrier, with no field and no other defect. The charge is the whole cell's, and the barrier has no correction for its images. The film's strain energy is that of its atoms as they stand, with the guest taken away, over the untouched film. Its lasting change compares the last site with the first, each emptied and relaxed. Two of the film's atoms count as bonded up to 0.33 Å over their covalent radii's sum, unless both are Si, Ge, B or P and they share two or more N, O or C neighbours. A bond is listed as broken or made only if their distance also changes by over 0.5 Å, and a metal's contacts with metals, Si or Ge aren't listed.", "this_charge's_mean_energy_over_the_stablest_at_mid-gap_eV": {"r²SCAN": 0.0, "HSE06": 0.0}, "mean_barrier_eV": {"r²SCAN": 1.03, "r²SCAN+rVV10": 1.1, "PBEsol": 1.25, "HSE06": 0.89, "DD-PBE0": 0.89}, "methods_spread_percent_of_r²SCAN's": 35, "methods_agree_on_the_cells'_order": true, "rates": {"about": "log₁₀ of the rate a second of such a move, from each method's mean barrier, with an assumed prefactor of 10¹³ a second, no field, and the film and the charge unchanged. An error of 0.2 eV is 1.5 powers of ten at 400 °C.", "100 °C": {"r²SCAN": -0.9, "r²SCAN+rVV10": -1.9, "PBEsol": -3.9, "HSE06": 1.0, "DD-PBE0": 1.0, "r²SCAN's_slowest_and_fastest_cells": [-3.0, 2.8]}, "400 °C": {"r²SCAN": 5.3, "r²SCAN+rVV10": 4.8, "PBEsol": 3.6, "HSE06": 6.3, "DD-PBE0": 6.3, "r²SCAN's_slowest_and_fastest_cells": [4.1, 7.3]}}, "by_cell": {"cell 1": {"search": "188 pulls and 11 bands met 170 sites and 17 converged saddles, in 11,788 force calls, of which the last 4,225 gained little or nothing.", "barrier_eV": {"r²SCAN": 1.19, "r²SCAN+rVV10": 1.24, "PBEsol": 1.47, "HSE06": 1.08, "DD-PBE0": 1.02}, "r²SCAN": {"lowest_site": {"film's_bonds_changed": "none", "neighbours_Å": "O 2.15, O 2.18, O 2.22, O 2.29", "guest's_Bader_charge_e": 0.95, "cell's_moment_μB": 4.0, "guest's_Hirshfeld_moment_μB": 3.42, "highest_filled_level": {"over_the_film's_valence_edge_eV": 2.98, "share_on_the_guest": 0.88}, "lowest_empty_level": {"over_the_film's_valence_edge_eV": 5.09, "share_on_the_guest": 0.4}, "film's_strain_energy_eV": 0.61, "atoms_within_3.6_Å_of_the_guest_xyz": "O 1.00 1.47 -1.21; O -1.34 -1.55 0.74; O 1.63 0.05 1.50; O -0.93 -1.17 -1.74; Si -2.05 -1.87 -0.73; Si 2.22 0.60 -1.93; Si 0.45 -1.81 -2.40; H -1.79 2.52 -0.13; Si 2.94 -0.66 0.76; O 3.10 0.01 -0.70; O 1.48 -0.61 -2.75; O -0.19 -1.05 3.04; Si 1.06 -0.03 3.06; O 1.02 -2.82 -1.27; Si 0.27 2.96 -1.39; Si -1.09 -2.14 2.26; H -1.97 2.05 -1.83; C -1.54 2.79 -1.15"}, "highest_top": {"distance_from_the_lowest_site_Å": 8.4, "film's_bonds_changed_since_then": "none", "neighbours_Å": "H 2.08, H 2.09, O 2.13, O 2.78", "guest's_Bader_charge_e": 0.93, "cell's_moment_μB": 4.0, "guest's_Hirshfeld_moment_μB": 3.62, "highest_filled_level": {"over_the_film's_valence_edge_eV": 1.98, "share_on_the_guest": 0.79}, "lowest_empty_level": {"over_the_film's_valence_edge_eV": 3.49, "share_on_the_guest": 0.74}, "film's_strain_energy_eV": 0.58, "atoms_within_3.6_Å_of_the_guest_xyz": "H -1.41 1.27 -0.87; H 0.19 1.01 -1.82; O 1.12 1.51 1.01; C -0.79 1.55 -1.75; O 0.52 -0.28 2.72; Si 1.82 0.44 2.08; O 2.49 -0.69 1.14; H -1.36 1.24 -2.63; Si 0.51 3.05 1.23; H -3.21 0.43 1.35; O 3.44 0.49 -0.92; O -0.85 2.83 2.04"}, "hops": [{"top_eV": 0.69, "neighbours_at_the_top_Å": "H 2.07, O 2.28, O 2.36, O 2.55", "next_site_eV": 0.14, "neighbours_there_Å": "O 2.20, O 2.26, O 2.27, O 2.33", "guest_moves_Å": 2.7, "film's_largest_move_Å": 1.1, "lesser_sites_passed": 3}, {"top_eV": 0.98, "top_is": "the highest point of a pull or a band, as no saddle converged", "neighbours_at_the_top_Å": "O 2.10, O 2.17, O 2.55", "next_site_eV": 0.17, "neighbours_there_Å": "H 2.06, O 2.21, O 2.27, O 2.44", "guest_moves_Å": 2.2, "film's_largest_move_Å": 1.7, "lesser_sites_passed": 1}, {"top_eV": 0.63, "neighbours_at_the_top_Å": "O 2.24, O 2.33, O 2.52", "next_site_eV": 0.07, "neighbours_there_Å": "O 2.14, O 2.19, O 2.27, O 2.34", "guest_moves_Å": 4.1, "film's_largest_move_Å": 1.4, "lesser_sites_passed": 3}, {"top_eV": 1.14, "top_is": "the highest point of a pull or a band, as no saddle converged", "neighbours_at_the_top_Å": "O 2.14, O 2.71", "next_site_eV": 0.22, "neighbours_there_Å": "O 2.27, O 2.30, O 2.30, O 2.38, O 2.75", "guest_moves_Å": 5.0, "film's_largest_move_Å": 2.5, "lesser_sites_passed": 4}, {"top_eV": 0.97, "neighbours_at_the_top_Å": "O 2.18, H 2.19, H 2.19, O 2.47, O 2.77", "next_site_eV": 0.56, "neighbours_there_Å": "H 1.97, O 2.16, O 2.18, O 2.54", "guest_moves_Å": 2.6, "film's_largest_move_Å": 1.3, "lesser_sites_passed": 2}, {"top_eV": 1.19, "neighbours_at_the_top_Å": "H 2.08, H 2.09, O 2.13, O 2.78", "next_site_eV": 0.46, "neighbours_there_Å": "O 2.15, O 2.15, O 2.25", "guest_moves_Å": 4.3, "film's_largest_move_Å": 1.6, "lesser_sites_passed": 4}], "film's_bonds_changed_at_the_end": "none", "lasting_change_in_the_film_eV": 0.0}}, "cell 2": {"search": "193 pulls and 8 bands met 125 sites and 16 converged saddles, in 8,332 force calls, of which the last 3,855 gained little or nothing.", "barrier_eV": {"r²SCAN": 1.13, "r²SCAN+rVV10": 1.26, "PBEsol": 1.33, "HSE06": 0.94, "DD-PBE0": 0.95}, "r²SCAN": {"lowest_site": {"film's_bonds_changed": "none", "neighbours_Å": "O 2.18, O 2.22, O 2.28, O 2.32", "guest's_Bader_charge_e": 0.95, "cell's_moment_μB": 4.0, "guest's_Hirshfeld_moment_μB": 3.45, "highest_filled_level": {"over_the_film's_valence_edge_eV": 2.99, "share_on_the_guest": 0.77}, "film's_strain_energy_eV": 0.73, "atoms_within_3.6_Å_of_the_guest_xyz": "O -0.70 -1.99 0.54; O 0.48 2.02 -0.80; O 1.80 -0.72 1.19; O -1.75 0.92 -1.21; Si -1.13 2.42 -0.88; H 1.01 -0.39 -2.72; O 1.52 -2.45 -0.76; H -1.90 0.25 2.30; Si -0.01 -2.98 -0.59; H 0.15 1.35 2.72; Si 2.62 -1.81 0.25; O -1.60 2.84 0.60; Si -2.00 -2.11 1.60; O 2.82 1.14 -1.52; Si 1.81 -0.47 2.85; Si 1.97 2.50 -1.36; C -2.02 -0.72 2.79; C 1.14 1.21 3.15; O -0.74 -2.89 -2.02"}, "highest_top": {"distance_from_the_lowest_site_Å": 7.7, "film's_bonds_changed_since_then": "none", "neighbours_Å": "O 2.13, O 2.14", "guest's_Bader_charge_e": 0.88, "cell's_moment_μB": 4.0, "guest's_Hirshfeld_moment_μB": 3.74, "highest_filled_level": {"over_the_film's_valence_edge_eV": 1.73, "share_on_the_guest": 0.86}, "lowest_empty_level": {"over_the_film's_valence_edge_eV": 3.22, "share_on_the_guest": 0.8}, "film's_strain_energy_eV": 0.73, "atoms_within_3.6_Å_of_the_guest_xyz": "O -1.91 -0.05 -0.94; O -0.20 -1.77 -1.20; Si -1.42 -1.10 -2.13; O -1.37 2.40 -0.82; Si -2.67 1.43 -0.85; H 0.06 0.47 -3.27; Si 0.42 -3.31 -1.11"}, "hops": [{"top_eV": 0.61, "neighbours_at_the_top_Å": "O 2.23, O 2.25, O 2.40, O 2.61", "next_site_eV": 0.28, "neighbours_there_Å": "H 2.11, O 2.22, O 2.23, O 2.24", "guest_moves_Å": 1.8, "film's_largest_move_Å": 1.2}, {"top_eV": 0.67, "neighbours_at_the_top_Å": "O 2.20, O 2.23, H 2.28, O 2.28", "next_site_eV": 0.49, "neighbours_there_Å": "O 2.17, O 2.21, O 2.34, O 2.44", "guest_moves_Å": 1.8, "film's_largest_move_Å": 1.0, "lesser_sites_passed": 1}, {"top_eV": 1.09, "neighbours_at_the_top_Å": "H 1.96, O 2.18, O 2.46, O 2.46", "next_site_eV": 0.84, "neighbours_there_Å": "H 2.13, O 2.19, O 2.20, H 2.24, O 2.62", "guest_moves_Å": 2.1, "film's_largest_move_Å": 1.8}, {"top_eV": 1.13, "neighbours_at_the_top_Å": "O 2.13, O 2.14", "next_site_eV": 0.83, "neighbours_there_Å": "O 2.11, O 2.23, O 2.28", "guest_moves_Å": 5.9, "film's_largest_move_Å": 1.3, "lesser_sites_passed": 4}], "film's_bonds_changed_at_the_end": "none", "lasting_change_in_the_film_eV": 0.06}}, "cell 3": {"search": "191 pulls and 7 bands met 91 sites and 22 converged saddles, in 6,918 force calls, of which the last 3,824 gained little or nothing.", "barrier_eV": {"r²SCAN": 0.76, "r²SCAN+rVV10": 0.81, "PBEsol": 0.93, "HSE06": 0.66, "DD-PBE0": 0.69}, "r²SCAN": {"lowest_site": {"film's_bonds_changed": "none", "neighbours_Å": "O 2.15, O 2.18, O 2.18, O 2.26", "guest's_Bader_charge_e": 0.92, "cell's_moment_μB": 4.0, "guest's_Hirshfeld_moment_μB": 3.5, "highest_filled_level": {"over_the_film's_valence_edge_eV": 2.81, "share_on_the_guest": 0.9}, "film's_strain_energy_eV": 1.02, "atoms_within_3.6_Å_of_the_guest_xyz": "O 0.54 -1.26 -1.66; O -0.21 1.61 1.45; O 1.27 1.69 -0.54; O -1.25 -1.88 -0.05; Si -0.86 -2.12 -1.62; Si 0.77 2.68 0.69; O 2.88 -0.16 -1.48; Si 2.14 -1.50 -2.04; Si 2.82 1.39 -1.08; H -2.84 1.20 -1.35; Si -0.64 1.39 3.05; H 0.38 0.83 -3.31; O -2.78 -0.95 1.78; H -0.35 -1.05 3.31; Si -2.38 -2.35 1.10; O -1.95 -1.49 -2.59"}, "highest_top": {"distance_from_the_lowest_site_Å": 11.4, "film's_bonds_changed_since_then": "none", "neighbours_Å": "O 2.12, O 2.13", "guest's_Bader_charge_e": 0.88, "cell's_moment_μB": 4.0, "guest's_Hirshfeld_moment_μB": 3.7, "highest_filled_level": {"over_the_film's_valence_edge_eV": 1.82, "share_on_the_guest": 0.8}, "lowest_empty_level": {"over_the_film's_valence_edge_eV": 3.22, "share_on_the_guest": 0.78}, "film's_strain_energy_eV": 0.57, "atoms_within_3.6_Å_of_the_guest_xyz": "O 0.97 1.75 0.72; O 1.61 0.48 -1.31; H -1.77 1.99 0.00; Si 1.88 1.99 -0.66; H -2.70 1.10 1.24; C -2.77 1.74 0.36; Si 2.48 -0.64 -2.22; Si 0.91 2.38 2.28; O 0.80 1.06 3.21; H 2.52 -2.39 -0.50; H -3.29 1.20 -0.43"}, "hops": [{"top_eV": 0.5, "neighbours_at_the_top_Å": "O 2.15, O 2.19, O 2.23", "next_site_eV": 0.29, "neighbours_there_Å": "O 2.17, O 2.23, O 2.24, O 2.37", "guest_moves_Å": 0.9, "film's_largest_move_Å": 1.8}, {"top_eV": 0.64, "top_is": "the highest point of a pull or a band, as no saddle converged", "neighbours_at_the_top_Å": "H 2.11, O 2.15, O 2.26, O 2.73, O 2.76", "next_site_eV": 0.33, "neighbours_there_Å": "H 2.04, O 2.19, O 2.20, O 2.24, H 2.41", "guest_moves_Å": 1.5, "film's_largest_move_Å": 2.0}, {"top_eV": 0.68, "neighbours_at_the_top_Å": "H 2.04, O 2.17, O 2.20, H 2.34, O 2.77", "next_site_eV": 0.17, "neighbours_there_Å": "H 2.01, O 2.18, O 2.20, O 2.22", "guest_moves_Å": 2.7, "film's_largest_move_Å": 1.0, "lesser_sites_passed": 1}, {"top_eV": 0.56, "neighbours_at_the_top_Å": "H 2.02, O 2.15, O 2.25, H 2.31, O 2.54", "next_site_eV": 0.37, "neighbours_there_Å": "H 2.02, O 2.19, O 2.27, H 2.29, O 2.29, O 2.52", "guest_moves_Å": 1.3, "film's_largest_move_Å": 1.5, "lesser_sites_passed": 1}, {"top_eV": 0.56, "neighbours_at_the_top_Å": "H 2.02, O 2.18, H 2.23, O 2.26, O 2.72, O 2.73, O 2.76", "next_site_eV": 0.05, "neighbours_there_Å": "O 2.15, O 2.17, H 2.23, O 2.24", "guest_moves_Å": 1.7, "film's_largest_move_Å": 1.2, "lesser_sites_passed": 1}, {"top_eV": 0.76, "neighbours_at_the_top_Å": "O 2.12, O 2.13", "next_site_eV": 0.63, "neighbours_there_Å": "H 2.08, O 2.14, O 2.21, H 2.34", "guest_moves_Å": 5.8, "film's_largest_move_Å": 2.2, "lesser_sites_passed": 4}], "film's_bonds_changed_at_the_end": "none", "lasting_change_in_the_film_eV": 0.0}}}, "run_times": ["further relaxations at one charge, in r²SCAN at the searches' cutoff, in our DFT code, 3 runs (145 atoms): 200 to 212 s each on one H100.", "a stretch of the search for hops, in r²SCAN at the searches' cutoff, in our DFT code, 3 runs (145 atoms): 2,048 to 3,498 s each on one H100.", "single points in r²SCAN, with the search for lower states, in our DFT code, 10 runs (144 to 145 atoms): 175 to 921 s each on 8 vCPUs (AMD EPYC 9755).", "single points in r²SCAN, then r²SCAN+rVV10, then PBEsol, with the search for lower states, in our DFT code, 9 runs (145 atoms): 252 to 463 s each on 8 vCPUs (AMD EPYC 9755).", "single points in HSE06, then DD-PBE0, with the search for lower states, in our DFT code, 9 runs (145 atoms): 37 to 73 s each on one H100.", "relaxations of the film with the guest taken out, in r²SCAN at the searches' cutoff, in our DFT code, 3 runs (144 atoms): 298 to 376 s each on 4 vCPUs (AMD EPYC 9755)."]}